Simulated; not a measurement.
{"material": "amorphous Si₈₀B₂₀ oxynitride with 80% N", "nominal_atomic_percent": {"B": 8.48, "N": 46.06, "O": 11.52, "Si": 33.94}, "how_its_cells_were_made": "The learned potential PET-MAD-S 1.6 cooled 6 melts of about 99 atoms (starting temperature 3800 to 4300 K) at 110 to 120 K/ps, with its pressure corrected to DFT's, to 45% of their starting temperature, and then to 300 K in a few ps. VASP, in r²SCAN+rVV10 without spin, then relaxed each glass's atoms and volume at 0 K. Springs kept the hot anions from pairing. So fast a quench leaves more disorder than a real glass has, and the composition may really crystallise or unmix.", "cell": "Number 4 of 6. One cell's values scatter about the glass's.", "atoms_in_the_cell": {"B": 9, "N": 45, "O": 12, "Si": 33}, "structure": {"method": "A learned potential's quench, last relaxed in r²SCAN+rVV10 by our DFT code.", "cubic_cell_side_angstrom": 10.157, "positions_angstrom": {"B": [[6.07, 7.73, 2.64], [9.05, 6.62, 8.97], [5.68, 7.68, 0.22], [0.62, 4.2, 9.8], [4.77, 2.18, 2.53], [8.33, 0.5, 1.12], [6.21, 1.16, 3.19], [6.21, 3.08, 4.79], [6.06, 4.85, 3.21]], "N": [[8.6, 7.95, 6.33], [7.09, 0.39, 3.97], [5.43, 0.97, 1.98], [7.24, 7.74, 3.58], [3.57, 6.78, 4.97], [8.74, 5.71, 7.91], [9.97, 3.43, 5.98], [2.26, 5.2, 3.09], [3.55, 2.76, 2.05], [1.1, 9.97, 9.41], [6.05, 2.18, 6.08], [4.75, 3.62, 8.56], [5.5, 9.15, 0.15], [7.76, 2.82, 8.31], [2.99, 0.7, 7.36], [2.45, 7.95, 9.46], [3.5, 9.69, 5.16], [4.77, 8.45, 2.83], [3.02, 10.14, 1.32], [4.14, 8.29, 7.37], [8.74, 6.54, 0.24], [0.25, 1.72, 8.0], [8.73, 0.6, 6.12], [9.63, 9.11, 4.02], [3.56, 4.85, 0.23], [0.08, 7.39, 8.87], [6.32, 7.16, 1.37], [6.11, 9.67, 6.3], [5.16, 6.75, 9.46], [1.41, 4.27, 8.45], [9.91, 6.54, 3.07], [8.36, 5.51, 5.13], [0.8, 8.21, 1.37], [9.83, 3.14, 0.06], [9.87, 3.82, 3.01], [0.95, 9.07, 6.65], [7.39, 5.2, 2.63], [5.67, 2.41, 3.6], [8.14, 0.65, 9.87], [6.07, 6.89, 6.3], [3.49, 5.91, 7.7], [6.85, 4.79, 9.96], [5.85, 4.56, 4.64], [0.84, 5.25, 0.71], [0.79, 5.96, 5.92]], "O": [[5.81, 1.02, 8.52], [6.6, 4.56, 7.15], [1.08, 1.76, 1.86], [1.08, 1.18, 5.38], [4.98, 4.96, 2.38], [2.48, 4.22, 5.78], [8.1, 9.46, 1.74], [8.68, 1.56, 1.94], [7.17, 8.69, 8.43], [2.48, 2.05, 9.78], [1.99, 8.28, 3.63], [7.77, 2.92, 4.59]], "Si": [[9.03, 1.98, 9.09], [10.0, 1.75, 6.35], [2.32, 5.59, 4.84], [6.94, 8.27, 6.86], [1.09, 4.4, 6.7], [4.34, 6.83, 6.49], [3.15, 4.46, 8.67], [9.05, 3.84, 4.58], [8.02, 9.28, 3.37], [0.51, 8.12, 3.05], [8.26, 6.36, 3.56], [6.65, 10.0, 9.3], [9.86, 2.62, 1.75], [3.55, 8.33, 4.1], [1.8, 1.14, 8.6], [7.64, 4.49, 8.42], [2.1, 0.09, 6.0], [7.39, 5.87, 1.01], [9.58, 9.25, 5.79], [5.18, 4.97, 9.69], [1.12, 8.59, 8.34], [4.4, 9.82, 6.68], [1.95, 9.12, 0.47], [6.67, 5.41, 5.79], [0.27, 6.91, 0.39], [5.99, 2.53, 7.79], [3.48, 4.5, 1.93], [4.67, 9.7, 1.56], [0.65, 5.16, 2.46], [9.33, 6.38, 6.36], [7.04, 0.81, 5.65], [3.76, 7.31, 8.7], [2.56, 1.65, 1.21]]}}, "density": {"method": "The volume that VASP's r²SCAN+rVV10 gave after the learned potential's quench.", "known_error": "It was 4% from the measured density (root mean square) in 45 oxide glasses and dense films.", "g_per_cm3": 2.93}, "thermal_conductivity": {"method": "Calculated by the harmonic theory of Allen and Feldman, in r²SCAN+rVV10 without spin, by our plane-wave PAW DFT code. That relaxed the cell's atoms again at its volume, to 0.003 eV/Å, and found its force constants by perturbation theory, at 500 eV and Γ. They were interpolated to 4×4×4 wavevectors, with the long-ranged forces of the Born charges. A mode's diffusivity sums its couplings to the others by the heat flux, and we gave that sum's delta function a Gaussian's standard deviation of 2 meV, which is four spacings of the lower half of the modes. The modes have Bose–Einstein statistics, and the structure is frozen at every temperature. Anharmonicity, the long free paths of sound waves, any electrons' heat and a film's interfaces are left out.", "known_error": "It usually reads low, and it failed its check on films. For about 55 bulk oxide glasses at room temperature, it gave a median 0.8 of the measured value, and 0.65 to 1.1 for eight in ten. About a quarter of those were measured as diffusivities, which we multiplied by our own heat capacities. For 19 oxide and nitride films the median was 0.8 too, but that range was 0.5 to 1.6, and it predicted the changes between one laboratory's films no better than assuming none. In–Zn and In–Ga–Zn oxides read 0.45 to 0.75, and no oxide of Hf or Zr could be checked. Other temperatures are nearly unchecked, and the cold values can be much lower still, as Si₃N₄'s was at 100 K.", "cautions": ["Some of these results are doubtful; see the notes after them."], "at_300_k_w_per_m_k": 1.31, "along_x_y_and_z_at_300_k_w_per_m_k": [1.33, 1.23, 1.37], "by_temperature_w_per_m_k": {"100 K": 0.456, "150 K": 0.752, "200 K": 0.989, "250 K": 1.17, "300 K": 1.31, "400 K": 1.5, "500 K": 1.62, "600 K": 1.7}, "notes_on_the_results": {"cautions": ["In this cell, halving or doubling the Gaussian changes the value at 100 K by 16%."]}}, "dielectric_response": {"method": "Perturbation theory in r²SCAN+rVV10 by our DFT code, on a shifted 2×2×2 mesh, with the ions' part from the harmonic modes at Γ. One soft mode can dominate that part in a cell.", "known_error": "These weren't themselves checked against measurements. In 356 oxide cells both constants were a median 2% above those of a method in VASP, whose static constant erred by about 25% against measured oxides. That one was 1.6 to 1.8 times too high for five of nine films with much La or Zr, and only 0.4 to 0.6 of the four highest measured constants, those of Nb₂O₅, SrTa₂O₆, LaLuO₃ and a bismuth borate.", "electronic_dielectric_constant": 3.79, "static_dielectric_constant": 7.49, "mean_born_charges_e": {"B": 2.15, "N": -2.34, "O": -1.98, "Si": 3.33}}, "run_times": ["r²SCAN+rVV10 relaxation, perturbation theory with a field and Allen–Feldman sums in our DFT code (99 atoms): 331 s on 16 vCPUs (AMD EPYC)."]}